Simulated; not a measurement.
{"material": "WC on InGaP₂(001)", "family": "semiconductors under one contact", "design": {"semiconductor": "InGaP2", "face": "(001)", "contact": "WC"}, "name": "WC on InGaP₂(001)", "semiconductor": "InGaP2", "semiconductor_face": "(001)", "contact": "WC", "contact_structure": "WC type", "contact_space_group": "P-6m2", "spin": "none, so any magnetic order is left out", "terminating_element": null, "segregated_element": null, "method": "Periodic cells of alternating semiconductor and contact, each with two interfaces and its own orientation of the contact, which takes the strain. The learned potential PET-MAD chose each cell's endings and arrangement. Our DFT code then relaxed all but the semiconductor's middle in r²SCAN (PAW, 480 eV). A barrier joins r²SCAN's Fermi level to the bulk's HSE06 band edges through the electrostatic potential in that middle, with spin–orbit coupling in the valence edge. It and the interface energy are means of the cell's two interfaces. The interface energy is against the bulk semiconductor and the strained contact, whose strain energy is the learned potential's, at the chemical potentials given, which are in the middle of any range that is left free, and against the pure element for any added atoms. That with no reservoir has each cell at the potentials that favour it least, of those that the two crystals allow with the difference between the two mixed elements held as given. A relaxation has settled once its forces are under 0.12 eV/Å and the next step promises under 0.03 eV, or once they are under 0.35 eV/Å and two steps have gained under 0.03 eV.", "check_against_measurements": {"summary": "The calculated electron barriers were compared with 84 published values, for cleanly laid metals and a few silicides on 16 semiconductors, and their difference between two semiconductors under one contact was 0.42 eV off (root mean square), or 0.38 eV without two partly finished cases. Diamond, SiC, GaN and ZnO were then set aside, as their barriers had been 0.6 to 1.2 eV off in separate checks of changing the contact, and on the other eleven it was 0.30 eV off, against 0.58 eV for predicting none, with barriers that were 0.16 eV too low on average, and nearly 0.4 eV on ZnS, ZnTe and CdTe. The difference between two contacts on one III–V crystal was worse than predicting none, and so was that between two nitrides or other such compounds on Si or Ge. On Ge, counting a later comparison, six of the seven contacts that were calculated under 0.35 eV measure 0.49 to 0.60. The ordered alloys, InAs, GaSb, AlSb, AlP, BP, BAs, BeTe, CdSe, the polar faces of CdS, compound contacts on any of these but Si and Ge, hole barriers, interface energies and the effect of changing the face are unchecked.", "properties": {"electron barrier": {"bar": "missed, with an error in a change of 0.42 eV, against a bar of 0.40 and 1.50 for predicting no change, once two partly finished cases are counted", "least_change_taken_as_resolved": "0.45 eV"}}, "failed": {"a barrier's change between two contacts on one III–V crystal": "an error in a change of 0.22 eV, against a bar of 0.40 and 0.17 for predicting no change", "a barrier's change between two nitrides or other such compounds on Si or Ge": "an error in a change of 0.36 eV, against a bar of 0.40 and 0.26 for predicting no change"}}, "notes": ["every interface is clean and at 0 K; the search lets the outer 3 to 4 Å of each crystal mix, which for a reactive metal can take up most or all of the contact, as that may be only 11 Å thick", "the search is short and can miss the lowest arrangement, and the barriers have no image lowering or band bending", "the k-mesh is shifted to leave out the zone's centre, so states at a band's very edge aren't sampled; a negative barrier means that the Fermi level lies in the band, and its size is rough", "VASP supplied the band edges' small steps from the k-mesh to the true extrema, and the spin–orbit shift", "the two mixed elements' chemical potentials differ as the energies of formation of InP and GaP do, or as nearly as the contact allows", "InGaP₂ is an ordered crystal, which stands for the alloy with equal parts"], "caution": "Some of these results are doubtful; see the notes after them.", "electron_barrier_eV": 0.61, "hole_barrier_eV": 1.13, "hse06_band_gap_eV": 1.73, "interface_energy_J_per_m2": 2.12, "interface_energy_with_no_reservoir_J_per_m2": 2.54, "values_are": "means over the cells", "cells_without_a_result": 0, "barrier_standard_error_eV": 0.09, "barrier_standard_error_is": "from these cells' scatter", "chemical_potentials_against_the_elements_eV": {"In": -0.35, "Ga": -0.64, "P": -0.35, "W": -0.23, "C": -0.23}, "cells": [{"contact_face": "(10-10)", "contact_strains_percent": [-0.2, -2.8], "area_angstrom2": 64.1, "formula": "C40Ga16In16P36W48", "electron_barrier_eV": 0.44, "hole_barrier_eV": 1.29, "interface_energy_J_per_m2": 2.06, "k_mesh": [4, 4, 1], "largest_force_eV_per_angstrom": 0.252, "relaxation_settled": true, "thickest_mixed_layer_angstrom": 0.0, "contact_atoms": 88, "contact_atoms_over_3.6_angstrom_from_the_semiconductors": 60, "structure_from_the_learned_potential": {"lattice_angstrom": [[8.004, 0.0, 0.0], [0.0, 8.004, 0.0], [-0.977, -1.026, 38.872]], "species": ["W", "W", "W", "W", "W", "W", "W", "W", "C", "C", "C", "C", "C", "C", "C", "C", "W", "W", "W", "W", "W", "W", "W", "W", "P", "P", "P", "P", "In", "In", "In", "In", "P", "P", "P", "P", "Ga", "Ga", "Ga", "Ga", "P", "P", "P", "P", "In", "In", "In", "In", "P", "P", "P", "P", "Ga", "Ga", "Ga", "Ga", "P", "P", "P", "P", "In", "In", "In", "In", "P", "P", "P", "P", "Ga", "Ga", "Ga", "Ga", "P", "P", "P", "P", "In", "In", "In", "In", "P", "P", "P", "P", "Ga", "Ga", "Ga", "Ga", "P", "P", "P", "P", "W", "W", "W", "W", "W", "W", "W", "W", "C", "C", "C", "C", "C", "C", "C", "C", "W", "W", "W", "W", "W", "W", "W", "W", "C", "C", "C", "C", "C", "C", "C", "C", "W", "W", "W", "W", "W", "W", "W", "W", "C", "C", "C", "C", "C", "C", "C", "C", "W", "W", "W", "W", "W", "W", "W", "W", "C", "C", "C", "C", "C", "C", "C", "C"], "cartesian_positions_angstrom": [[6.971, 3.006, -15.535], [2.969, 7.008, -15.534], [0.975, 1.009, -15.534], [4.977, 5.011, -15.534], [4.972, 1.005, -15.532], [2.973, 3.011, -15.532], [0.97, 5.007, -15.532], [6.975, 7.013, -15.532], [6.948, 1.046, -14.668], [2.946, 5.048, -14.668], [3.005, 0.983, -14.666], [5.002, 6.97, -14.666], [0.94, 7.033, -14.665], [1.0, 2.968, -14.666], [4.942, 3.031, -14.666], [7.007, 4.985, -14.666], [7.977, 0.178, -13.037], [3.974, 4.179, -13.037], [7.974, 3.839, -13.036], [3.973, 7.842, -13.036], [5.784, 1.997, -13.026], [1.783, 6.0, -13.026], [2.164, 2.01, -13.022], [6.166, 6.012, -13.022], [1.966, 8.005, -11.614], [5.967, 4.002, -11.613], [1.966, 4.007, -11.606], [5.97, 0.005, -11.605], [2.031, 2.004, -9.866], [6.033, 6.006, -9.866], [1.995, 6.016, -9.861], [5.998, 2.014, -9.86], [4.013, 6.008, -8.362], [0.011, 2.007, -8.363], [4.01, 2.007, -8.324], [0.008, 6.009, -8.324], [0.002, 0.014, -7.022], [0.002, 4.0, -7.022], [4.004, 8.002, -7.022], [4.003, 4.016, -7.021], [6.006, -0.001, -5.733], [6.006, 4.001, -5.733], [2.003, 8.003, -5.733], [2.003, 4.001, -5.732], [6.003, 6.003, -4.164], [6.003, 2.001, -4.164], [2.001, 6.003, -4.164], [2.001, 2.001, -4.164], [8.004, 6.003, -2.616], [0.0, 2.001, -2.616], [4.002, 6.003, -2.616], [4.002, 2.001, -2.616], [0.0, 0.0, -1.308], [0.0, 4.002, -1.308], [4.002, 8.004, -1.308], [4.002, 4.002, -1.308], [6.003, 0.0, 0.0], [6.003, 4.002, 0.0], [2.001, 8.004, 0.0], [2.001, 4.002, 0.0], [6.003, 6.003, 1.549], [6.003, 2.001, 1.549], [2.001, 6.003, 1.549], [2.001, 2.001, 1.549], [8.004, 6.003, 3.098], [0.0, 2.001, 3.098], [4.002, 6.003, 3.098], [4.002, 2.001, 3.098], [0.0, 0.0, 4.406], [0.0, 4.002, 4.406], [4.002, 8.004, 4.406], [4.002, 4.002, 4.406], [6.004, -0.005, 5.724], [6.003, 3.998, 5.724], [2.001, 8.0, 5.724], [2.002, 3.997, 5.724], [1.999, 1.998, 7.256], [6.001, 6.0, 7.256], [1.999, 6.0, 7.256], [6.001, 1.998, 7.256], [3.999, 1.987, 8.806], [8.001, 1.988, 8.805], [-0.003, 5.989, 8.805], [3.999, 5.99, 8.806], [0.002, 7.99, 10.082], [4.004, 3.988, 10.083], [0.002, 3.988, 10.083], [4.004, 7.99, 10.085], [5.999, 3.985, 11.477], [1.997, 3.985, 11.477], [1.995, 7.987, 11.477], [6.001, 7.987, 11.477], [1.998, 5.985, 13.116], [1.998, 1.983, 13.116], [6.0, 1.983, 13.116], [6.0, 5.985, 13.116], [4.0, 7.986, 13.141], [8.002, 3.984, 13.141], [4.0, 3.984, 13.141], [8.002, 7.986, 13.142], [4.0, 1.982, 13.958], [4.0, 5.984, 13.958], [8.002, 1.982, 13.958], [8.002, 5.984, 13.958], [1.998, 3.984, 14.062], [1.998, 7.986, 14.062], [6.0, 7.986, 14.062], [6.0, 3.984, 14.062], [3.004, 6.981, 15.671], [3.004, 2.979, 15.671], [4.995, 0.987, 15.671], [7.006, 2.979, 15.671], [0.993, 4.989, 15.671], [4.995, 4.989, 15.671], [0.993, 0.987, 15.671], [7.006, 6.981, 15.671], [2.998, 0.981, 16.536], [1.0, 6.986, 16.536], [2.998, 4.983, 16.536], [1.0, 2.984, 16.536], [7.0, 0.981, 16.536], [5.002, 6.986, 16.536], [7.0, 4.983, 16.536], [5.002, 2.984, 16.536], [3.999, 3.984, 18.231], [1.998, 1.983, 18.233], [3.999, 7.986, 18.231], [1.998, 5.985, 18.233], [8.001, 3.984, 18.231], [6.0, 1.983, 18.233], [8.001, 7.986, 18.231], [6.0, 5.985, 18.233], [3.998, 1.982, 19.094], [1.998, 7.985, 19.094], [3.999, 5.984, 19.094], [1.997, 3.983, 19.094], [8.001, 1.982, 19.094], [5.999, 7.985, 19.094], [8.0, 5.984, 19.094], [6.0, 3.983, 19.094], [4.999, 4.984, 20.784], [2.997, 2.984, 20.783], [4.998, 0.982, 20.784], [2.998, 6.985, 20.783], [0.996, 4.984, 20.784], [7.0, 2.983, 20.783], [0.997, 0.982, 20.784], [6.999, 6.986, 20.783], [4.997, 2.983, 21.646], [2.997, 0.981, 21.646], [4.997, 6.984, 21.647], [2.996, 4.983, 21.645], [0.995, 2.982, 21.647], [6.998, 0.981, 21.645], [0.995, 6.985, 21.646], [6.999, 4.983, 21.646]]}, "structure_relaxed_in_r2scan": {"lattice_angstrom": [[8.004, 0.0, 0.0], [0.0, 8.004, 0.0], [-0.965, -1.055, 39.019]], "species": ["W", "W", "W", "W", "W", "W", "W", "W", "C", "C", "C", "C", "C", "C", "C", "C", "W", "W", "W", "W", "W", "W", "W", "W", "P", "P", "P", "P", "In", "In", "In", "In", "P", "P", "P", "P", "Ga", "Ga", "Ga", "Ga", "P", "P", "P", "P", "In", "In", "In", "In", "P", "P", "P", "P", "Ga", "Ga", "Ga", "Ga", "P", "P", "P", "P", "In", "In", "In", "In", "P", "P", "P", "P", "Ga", "Ga", "Ga", "Ga", "P", "P", "P", "P", "In", "In", "In", "In", "P", "P", "P", "P", "Ga", "Ga", "Ga", "Ga", "P", "P", "P", "P", "W", "W", "W", "W", "W", "W", "W", "W", "C", "C", "C", "C", "C", "C", "C", "C", "W", "W", "W", "W", "W", "W", "W", "W", "C", "C", "C", "C", "C", "C", "C", "C", "W", "W", "W", "W", "W", "W", "W", "W", "C", "C", "C", "C", "C", "C", "C", "C", "W", "W", "W", "W", "W", "W", "W", "W", "C", "C", "C", "C", "C", "C", "C", "C"], "cartesian_positions_angstrom": [[6.971, 3.04, -15.636], [2.969, 7.042, -15.636], [0.963, 1.048, -15.635], [4.965, 5.05, -15.635], [4.963, 1.044, -15.638], [2.965, 3.039, -15.633], [0.961, 5.046, -15.638], [6.967, 7.041, -15.633], [6.957, 1.07, -14.74], [2.955, 5.072, -14.74], [2.987, 1.033, -14.758], [4.979, 7.021, -14.737], [0.939, 7.052, -14.752], [0.977, 3.019, -14.737], [4.941, 3.05, -14.752], [6.989, 5.035, -14.758], [8.004, 0.16, -13.108], [4.002, 4.162, -13.108], [7.961, 3.96, -13.1], [3.96, 7.962, -13.1], [5.826, 2.011, -13.123], [1.824, 6.013, -13.123], [2.103, 2.027, -13.101], [6.105, 6.029, -13.101], [1.965, 7.996, -11.528], [5.967, 3.994, -11.527], [1.986, 4.021, -11.561], [5.988, 0.02, -11.56], [2.018, 2.004, -9.91], [6.02, 6.006, -9.909], [1.997, 6.013, -9.88], [5.999, 2.011, -9.879], [4.014, 6.004, -8.357], [0.013, 2.002, -8.357], [3.998, 1.997, -8.336], [-0.004, 5.999, -8.337], [0.004, 0.003, -7.035], [-0.001, 3.996, -7.031], [4.0, 7.998, -7.031], [4.006, 4.005, -7.035], [6.006, -0.0, -5.718], [6.003, 4.001, -5.714], [2.001, 8.002, -5.713], [2.003, 4.002, -5.718], [6.003, 6.003, -4.164], [6.003, 2.001, -4.164], [2.001, 6.003, -4.164], [2.001, 2.001, -4.164], [8.004, 6.003, -2.616], [0.0, 2.001, -2.616], [4.002, 6.003, -2.616], [4.002, 2.001, -2.616], [0.0, 0.0, -1.308], [0.0, 4.002, -1.308], [4.002, 8.004, -1.308], [4.002, 4.002, -1.308], [6.003, 0.0, 0.0], [6.003, 4.002, 0.0], [2.001, 8.004, 0.0], [2.001, 4.002, 0.0], [6.003, 6.003, 1.549], [6.003, 2.001, 1.549], [2.001, 6.003, 1.549], [2.001, 2.001, 1.549], [8.004, 6.003, 3.098], [0.0, 2.001, 3.098], [4.002, 6.003, 3.098], [4.002, 2.001, 3.098], [0.0, 0.0, 4.406], [0.0, 4.002, 4.406], [4.002, 8.004, 4.406], [4.002, 4.002, 4.406], [6.003, -0.002, 5.719], [6.003, 4.0, 5.719], [2.001, 8.003, 5.719], [2.001, 4.0, 5.719], [2.001, 1.999, 7.272], [6.002, 6.001, 7.272], [2.001, 6.001, 7.272], [6.003, 1.999, 7.272], [4.002, 1.995, 8.826], [8.004, 1.997, 8.825], [-0.0, 5.998, 8.825], [4.002, 5.999, 8.826], [-0.001, 7.999, 10.102], [4.001, 3.997, 10.102], [-0.001, 3.997, 10.105], [4.001, 7.999, 10.106], [6.0, 3.993, 11.538], [2.001, 3.993, 11.538], [1.997, 7.995, 11.538], [6.004, 7.995, 11.538], [1.998, 5.994, 13.215], [1.998, 1.992, 13.214], [6.0, 1.992, 13.215], [6.0, 5.994, 13.214], [4.0, 7.994, 13.225], [8.002, 3.992, 13.226], [4.0, 3.992, 13.227], [8.002, 7.994, 13.228], [3.999, 1.991, 14.039], [3.999, 5.994, 14.039], [8.001, 1.992, 14.039], [8.001, 5.993, 14.04], [1.998, 3.992, 14.114], [1.999, 7.995, 14.114], [6.0, 7.994, 14.114], [6.001, 3.993, 14.114], [3.002, 6.991, 15.758], [3.002, 2.989, 15.758], [4.997, 0.993, 15.758], [7.004, 2.989, 15.758], [0.995, 4.995, 15.758], [4.997, 4.995, 15.758], [0.995, 0.993, 15.758], [7.004, 6.991, 15.758], [2.998, 0.989, 16.611], [0.998, 6.995, 16.612], [2.998, 4.991, 16.611], [0.998, 2.992, 16.612], [7.0, 0.989, 16.611], [5.0, 6.995, 16.611], [7.0, 4.991, 16.611], [5.0, 2.992, 16.612], [3.999, 3.992, 18.3], [1.998, 1.99, 18.299], [4.0, 7.994, 18.3], [1.998, 5.993, 18.299], [8.002, 3.992, 18.3], [6.0, 1.991, 18.299], [8.002, 7.994, 18.3], [6.0, 5.993, 18.299], [3.999, 1.991, 19.153], [1.998, 7.993, 19.153], [3.999, 5.993, 19.153], [1.998, 3.991, 19.154], [8.001, 1.991, 19.153], [6.0, 7.993, 19.154], [8.001, 5.993, 19.153], [6.001, 3.991, 19.153], [5.001, 4.992, 20.84], [2.999, 2.992, 20.841], [5.0, 0.99, 20.84], [2.999, 6.992, 20.84], [0.998, 4.992, 20.84], [7.001, 2.99, 20.84], [0.999, 0.99, 20.84], [7.001, 6.994, 20.841], [5.0, 2.99, 21.703], [2.997, 0.99, 21.697], [5.0, 6.992, 21.704], [3.0, 4.993, 21.698], [0.998, 2.99, 21.704], [7.002, 0.991, 21.698], [0.998, 6.992, 21.703], [6.999, 4.992, 21.697]]}}, {"contact_face": "(10-10)", "contact_strains_percent": [-0.2, -2.8], "area_angstrom2": 80.1, "formula": "C50Ga21In20P47W60", "electron_barrier_eV": 0.64, "hole_barrier_eV": 1.09, "interface_energy_J_per_m2": 2.2, "k_mesh": [4, 4, 1], "largest_force_eV_per_angstrom": 0.115, "relaxation_settled": true, "thickest_mixed_layer_angstrom": 0.0, "contact_atoms": 110, "contact_atoms_over_3.6_angstrom_from_the_semiconductors": 71, "structure_from_the_learned_potential": {"lattice_angstrom": [[4.002, 8.004, 0.0], [-8.004, 4.002, 0.0], [-0.194, -4.342, 39.364]], "species": ["W", "W", "W", "W", "W", "W", "W", "W", "W", "W", "C", "C", "C", "C", "C", "C", "C", "C", "C", "C", "W", "W", "W", "W", "W", "W", "W", "W", "W", "W", "P", "P", "P", "P", "P", "P", "P", "In", "In", "In", "In", "In", "P", "P", "P", "P", "P", "Ga", "Ga", "Ga", "Ga", "Ga", "P", "P", "P", "P", "P", "In", "In", "In", "In", "In", "P", "P", "P", "P", "P", "Ga", "Ga", "Ga", "Ga", "Ga", "P", "P", "P", "P", "P", "In", "In", "In", "In", "In", "P", "P", "P", "P", "P", "Ga", "Ga", "Ga", "Ga", "Ga", "P", "P", "P", "P", "P", "In", "In", "In", "In", "In", "P", "P", "P", "P", "P", "Ga", "Ga", "Ga", "Ga", "Ga", "P", "Ga", "P", "P", "P", "P", "W", "W", "W", "W", "W", "W", "W", "W", "W", "W", "C", "C", "C", "C", "C", "C", "C", "C", "C", "C", "W", "W", "W", "W", "W", "W", "W", "W", "W", "W", "C", "C", "C", "C", "C", "C", "C", "C", "C", "C", "W", "W", "W", "W", "W", "W", "W", "W", "W", "W", "C", "C", "C", "C", "C", "C", "C", "C", "C", "C", "W", "W", "W", "W", "W", "W", "W", "W", "W", "W", "C", "C", "C", "C", "C", "C", "C", "C", "C", "C"], "cartesian_positions_angstrom": [[-3.606, 4.81, -15.885], [-0.007, 10.009, -15.856], [-0.407, 7.216, -15.854], [-3.207, 7.621, -15.85], [-0.809, 4.404, -15.846], [1.991, 4.012, -15.821], [-2.812, 10.416, -15.822], [-6.415, 5.213, -15.819], [2.399, 6.819, -15.811], [-1.205, 1.612, -15.813], [-2.007, 6.006, -15.04], [-4.805, 6.405, -15.003], [-5.208, 3.602, -15.005], [-2.413, 3.221, -14.992], [0.783, 5.606, -14.982], [-1.617, 8.802, -14.98], [1.212, 8.423, -14.968], [-4.421, 9.221, -14.962], [0.391, 2.808, -14.951], [0.005, 0.017, -14.935], [-4.864, 4.954, -13.371], [-4.562, 7.781, -13.355], [-1.349, 10.182, -13.345], [-2.325, 4.708, -13.341], [0.922, 7.042, -13.336], [-1.756, 7.301, -13.331], [0.518, 4.232, -13.321], [-2.71, 1.874, -13.327], [-4.154, 10.605, -13.254], [0.186, 1.434, -13.237], [2.11, 5.408, -12.005], [-6.093, 6.601, -12.005], [2.551, 8.214, -11.987], [-2.976, 8.85, -11.952], [-1.168, 3.166, -11.887], [-6.425, 3.828, -11.889], [-0.24, 8.573, -11.837], [-2.059, 5.918, -10.641], [-2.021, 10.004, -9.816], [-1.957, 1.737, -9.801], [-6.024, 5.699, -9.64], [2.012, 6.399, -9.653], [-0.208, 6.035, -8.541], [-3.812, 5.977, -8.504], [-3.989, 2.031, -8.319], [-0.022, 1.969, -8.188], [-3.982, 10.047, -8.204], [-3.929, 4.064, -7.044], [-4.006, 7.943, -7.059], [0.01, -0.0, -6.865], [0.001, 4.102, -7.077], [-0.078, 7.96, -7.072], [-5.931, 4.012, -5.706], [1.997, 4.002, -5.76], [1.932, 7.989, -5.722], [-1.963, 4.013, -5.726], [-2.03, 7.994, -5.729], [-2.001, 10.005, -4.164], [-6.003, 6.003, -4.164], [2.001, 6.003, -4.164], [-2.001, 2.001, -4.164], [-2.001, 6.003, -4.164], [0.0, 10.005, -2.616], [-4.002, 6.003, -2.616], [-4.002, 10.005, -2.616], [0.0, 2.001, -2.616], [0.0, 6.003, -2.616], [-4.002, 4.002, -1.308], [-4.002, 8.004, -1.308], [0.0, 0.0, -1.308], [0.0, 4.002, -1.308], [0.0, 8.004, -1.308], [-6.003, 4.002, 0.0], [2.001, 4.002, 0.0], [2.001, 8.004, 0.0], [-2.001, 4.002, 0.0], [-2.001, 8.004, 0.0], [-2.001, 10.005, 1.549], [-6.003, 6.003, 1.549], [2.001, 6.003, 1.549], [-2.001, 2.001, 1.549], [-2.001, 6.003, 1.549], [0.0, 10.005, 3.098], [-4.002, 6.003, 3.098], [-4.002, 10.005, 3.098], [0.0, 2.001, 3.098], [0.0, 6.003, 3.098], [-4.002, 4.002, 4.406], [-4.002, 8.004, 4.406], [0.0, 0.0, 4.406], [0.0, 4.002, 4.406], [0.0, 8.004, 4.406], [-6.024, 3.973, 5.727], [2.005, 4.009, 5.763], [2.013, 8.019, 5.737], [-2.001, 3.92, 5.67], [-1.996, 8.081, 5.703], [-1.97, 5.987, 7.054], [-6.1, 5.964, 7.274], [2.06, 6.046, 7.306], [-2.048, 1.991, 7.327], [-1.976, 10.034, 7.358], [-3.946, 5.807, 8.552], [-0.051, 6.061, 8.665], [-0.072, 2.127, 8.898], [-3.966, 9.943, 8.931], [0.005, 9.959, 8.97], [-4.046, 7.746, 9.781], [0.114, 4.19, 10.049], [-3.796, 4.041, 10.126], [-0.242, 7.879, 10.137], [0.019, 1.303, 11.155], [-5.84, 7.938, 11.269], [-3.744, 10.415, 11.321], [-2.323, 7.664, 11.327], [-5.684, 4.759, 11.355], [-1.842, 4.352, 11.626], [1.297, 7.049, 11.741], [-5.792, 6.443, 13.225], [-2.914, 6.067, 13.236], [2.568, 5.314, 13.275], [2.974, 8.058, 13.306], [-0.62, 2.876, 13.327], [-3.382, 3.282, 13.36], [-0.181, 5.69, 13.362], [-2.601, 8.92, 13.363], [-6.204, 3.63, 13.382], [0.208, 8.477, 13.4], [-4.206, 7.676, 14.09], [0.983, 4.064, 14.131], [0.613, 1.264, 14.141], [-4.559, 4.878, 14.152], [-0.996, 10.089, 14.171], [-2.198, 1.674, 14.174], [-1.382, 7.273, 14.192], [-3.842, 10.484, 14.214], [-1.801, 4.481, 14.253], [1.409, 6.874, 14.29], [-4.398, 6.281, 15.824], [0.807, 2.671, 15.833], [-4.015, 9.068, 15.848], [-4.8, 3.481, 15.861], [-2.0, 3.07, 15.865], [-1.601, 5.883, 15.868], [1.2, 5.461, 15.868], [-1.206, 8.678, 15.868], [-7.608, 3.882, 15.865], [1.605, 8.287, 15.882], [2.8, 6.672, 16.734], [-0.795, 1.474, 16.722], [-3.605, 1.877, 16.73], [-2.407, 10.279, 16.724], [-0.4, 4.267, 16.726], [-3.204, 4.677, 16.727], [-5.999, 5.076, 16.712], [-0.001, 7.076, 16.74], [-2.81, 7.477, 16.717], [-5.602, 7.868, 16.707], [-6.203, 3.676, 18.415], [-5.8, 6.475, 18.41], [-0.597, 2.874, 18.416], [-3.402, 3.276, 18.42], [2.603, 5.271, 18.417], [-0.2, 5.673, 18.42], [-3.004, 6.077, 18.416], [3.005, 8.077, 18.421], [0.199, 8.478, 18.422], [-2.605, 8.877, 18.416], [-3.802, 10.475, 19.282], [0.604, 1.271, 19.279], [-2.2, 1.672, 19.277], [-1.004, 10.077, 19.279], [1.004, 4.07, 19.279], [-1.802, 4.474, 19.279], [-4.604, 4.874, 19.281], [1.403, 6.872, 19.28], [-1.405, 7.275, 19.28], [-4.204, 7.674, 19.282], [-4.806, 3.475, 20.972], [-4.404, 6.275, 20.977], [0.805, 2.672, 20.973], [-2.0, 3.074, 20.963], [-4.003, 9.075, 20.978], [1.204, 5.47, 20.97], [-1.604, 5.875, 20.968], [-7.602, 3.873, 20.973], [1.603, 8.274, 20.962], [-1.206, 8.676, 20.968], [-2.406, 10.275, 21.843], [-6.002, 5.073, 21.846], [-0.798, 1.469, 21.823], [-3.604, 1.874, 21.814], [-5.599, 7.873, 21.85], [-0.399, 4.271, 21.826], [-3.206, 4.676, 21.836], [2.805, 6.668, 21.838], [-0.0, 7.068, 21.815], [-2.808, 7.475, 21.845]]}, "structure_relaxed_in_r2scan": {"lattice_angstrom": [[4.002, 8.004, 0.0], [-8.004, 4.002, 0.0], [-0.632, -4.215, 39.418]], "species": ["W", "W", "W", "W", "W", "W", "W", "W", "W", "W", "C", "C", "C", "C", "C", "C", "C", "C", "C", "C", "W", "W", "W", "W", "W", "W", "W", "W", "W", "W", "P", "P", "P", "P", "P", "P", "P", "In", "In", "In", "In", "In", "P", "P", "P", "P", "P", "Ga", "Ga", "Ga", "Ga", "Ga", "P", "P", "P", "P", "P", "In", "In", "In", "In", "In", "P", "P", "P", "P", "P", "Ga", "Ga", "Ga", "Ga", "Ga", "P", "P", "P", "P", "P", "In", "In", "In", "In", "In", "P", "P", "P", "P", "P", "Ga", "Ga", "Ga", "Ga", "Ga", "P", "P", "P", "P", "P", "In", "In", "In", "In", "In", "P", "P", "P", "P", "P", "Ga", "Ga", "Ga", "Ga", "Ga", "P", "Ga", "P", "P", "P", "P", "W", "W", "W", "W", "W", "W", "W", "W", "W", "W", "C", "C", "C", "C", "C", "C", "C", "C", "C", "C", "W", "W", "W", "W", "W", "W", "W", "W", "W", "W", "C", "C", "C", "C", "C", "C", "C", "C", "C", "C", "W", "W", "W", "W", "W", "W", "W", "W", "W", "W", "C", "C", "C", "C", "C", "C", "C", "C", "C", "C", "W", "W", "W", "W", "W", "W", "W", "W", "W", "W", "C", "C", "C", "C", "C", "C", "C", "C", "C", "C"], "cartesian_positions_angstrom": [[-3.497, 4.807, -15.906], [0.109, 10.003, -15.879], [-0.295, 7.202, -15.88], [-3.098, 7.61, -15.874], [-0.698, 4.401, -15.885], [2.098, 4.007, -15.866], [-2.694, 10.408, -15.852], [-6.294, 5.204, -15.857], [2.513, 6.812, -15.852], [-1.082, 1.608, -15.855], [-1.9, 5.998, -15.042], [-4.69, 6.402, -15.012], [-5.08, 3.596, -15.003], [-2.302, 3.221, -15.013], [0.884, 5.6, -14.992], [-1.507, 8.785, -14.966], [1.33, 8.424, -14.996], [-4.327, 9.217, -14.969], [0.519, 2.801, -14.97], [0.129, 0.003, -14.941], [-4.741, 4.946, -13.366], [-4.512, 7.816, -13.377], [-1.258, 10.214, -13.338], [-2.197, 4.668, -13.339], [1.064, 7.087, -13.377], [-1.705, 7.275, -13.332], [0.6, 4.189, -13.346], [-2.554, 1.859, -13.357], [-4.056, 10.6, -13.287], [0.331, 1.4, -13.275], [2.136, 5.425, -12.025], [-5.969, 6.59, -11.995], [2.694, 8.209, -11.985], [-2.918, 8.816, -11.92], [-1.075, 3.182, -11.803], [-6.254, 3.829, -11.797], [-0.12, 8.577, -11.878], [-2.022, 5.94, -10.61], [-2.068, 10.023, -9.812], [-1.941, 1.667, -9.835], [-6.04, 5.802, -9.631], [2.023, 6.306, -9.672], [-0.192, 6.013, -8.527], [-3.811, 5.98, -8.501], [-3.989, 2.035, -8.361], [-0.04, 1.956, -8.166], [-3.991, 10.036, -8.169], [-3.93, 4.048, -7.066], [-4.001, 7.931, -7.049], [0.011, -0.003, -6.846], [-0.01, 4.077, -7.065], [-0.074, 7.974, -7.102], [-5.924, 4.01, -5.695], [1.996, 4.001, -5.744], [1.923, 7.994, -5.712], [-1.977, 4.01, -5.713], [-2.017, 7.997, -5.722], [-2.001, 10.005, -4.164], [-6.003, 6.003, -4.164], [2.001, 6.003, -4.164], [-2.001, 2.001, -4.164], [-2.001, 6.003, -4.164], [0.0, 10.005, -2.616], [-4.002, 6.003, -2.616], [-4.002, 10.005, -2.616], [0.0, 2.001, -2.616], [0.0, 6.003, -2.616], [-4.002, 4.002, -1.308], [-4.002, 8.004, -1.308], [0.0, 0.0, -1.308], [0.0, 4.002, -1.308], [0.0, 8.004, -1.308], [-6.003, 4.002, 0.0], [2.001, 4.002, 0.0], [2.001, 8.004, 0.0], [-2.001, 4.002, 0.0], [-2.001, 8.004, 0.0], [-2.001, 10.005, 1.549], [-6.003, 6.003, 1.549], [2.001, 6.003, 1.549], [-2.001, 2.001, 1.549], [-2.001, 6.003, 1.549], [0.0, 10.005, 3.098], [-4.002, 6.003, 3.098], [-4.002, 10.005, 3.098], [0.0, 2.001, 3.098], [0.0, 6.003, 3.098], [-4.002, 4.002, 4.406], [-4.002, 8.004, 4.406], [0.0, 0.0, 4.406], [0.0, 4.002, 4.406], [0.0, 8.004, 4.406], [-6.018, 3.965, 5.716], [2.005, 3.999, 5.753], [2.022, 8.031, 5.721], [-1.996, 3.886, 5.685], [-2.0, 8.121, 5.683], [-1.982, 6.004, 6.977], [-6.065, 5.944, 7.273], [2.1, 6.054, 7.283], [-1.979, 1.949, 7.393], [-1.99, 10.052, 7.394], [-3.909, 5.914, 8.544], [-0.055, 6.084, 8.551], [0.037, 1.994, 8.983], [-3.994, 10.01, 8.983], [0.02, 9.993, 8.969], [-4.067, 7.828, 9.855], [0.145, 4.174, 9.867], [-3.627, 4.113, 10.022], [-0.312, 7.874, 10.042], [-0.076, 1.475, 11.364], [-5.953, 7.993, 11.242], [-3.853, 10.52, 11.383], [-2.335, 7.744, 11.424], [-4.897, 4.87, 11.837], [-1.602, 4.266, 11.46], [1.014, 7.111, 11.824], [-6.136, 6.562, 13.299], [-3.298, 6.195, 13.354], [2.27, 5.424, 13.295], [2.669, 8.182, 13.369], [-0.929, 2.972, 13.407], [-3.716, 3.402, 13.42], [-0.552, 5.786, 13.367], [-2.923, 9.026, 13.405], [-6.527, 3.799, 13.378], [-0.141, 8.59, 13.421], [-4.515, 7.778, 14.179], [0.659, 4.209, 14.19], [0.302, 1.376, 14.225], [-4.922, 5.014, 14.286], [-1.33, 10.238, 14.206], [-2.52, 1.751, 14.201], [-1.708, 7.384, 14.245], [-4.164, 10.608, 14.227], [-2.15, 4.604, 14.251], [1.069, 6.978, 14.287], [-4.726, 6.4, 15.913], [0.48, 2.794, 15.912], [-4.333, 9.193, 15.908], [-5.129, 3.597, 15.932], [-2.324, 3.188, 15.924], [-1.926, 5.995, 15.918], [0.874, 5.587, 15.917], [-1.528, 8.799, 15.923], [-7.929, 3.993, 15.916], [1.276, 8.392, 15.93], [2.476, 6.787, 16.783], [-1.117, 1.59, 16.778], [-3.927, 1.992, 16.784], [-2.734, 10.397, 16.777], [-0.732, 4.389, 16.779], [-3.53, 4.791, 16.788], [-6.327, 5.2, 16.783], [-0.322, 7.197, 16.788], [-3.119, 7.597, 16.776], [-5.928, 7.994, 16.768], [-6.529, 3.794, 18.466], [-6.126, 6.596, 18.463], [-0.922, 2.991, 18.464], [-3.727, 3.393, 18.469], [2.278, 5.391, 18.464], [-0.524, 5.793, 18.464], [-3.327, 6.194, 18.463], [2.68, 8.193, 18.464], [-0.125, 8.595, 18.468], [-2.928, 8.996, 18.463], [-4.126, 10.595, 19.325], [0.278, 1.392, 19.323], [-2.522, 1.792, 19.321], [-1.328, 10.196, 19.324], [0.678, 4.192, 19.325], [-2.126, 4.593, 19.324], [-4.928, 4.995, 19.326], [1.079, 6.992, 19.322], [-1.727, 7.394, 19.322], [-4.526, 7.796, 19.326], [-5.13, 3.593, 21.006], [-4.726, 6.396, 21.013], [0.481, 2.792, 21.007], [-2.326, 3.194, 21.002], [-4.325, 9.194, 21.012], [0.88, 5.59, 21.004], [-1.927, 5.995, 21.004], [-7.925, 3.992, 21.006], [1.279, 8.393, 20.998], [-1.53, 8.795, 21.002], [-2.728, 10.394, 21.874], [-6.327, 5.198, 21.875], [-1.124, 1.591, 21.859], [-3.927, 1.996, 21.854], [-5.922, 7.997, 21.882], [-0.723, 4.393, 21.867], [-3.528, 4.795, 21.872], [2.481, 6.79, 21.868], [-0.325, 7.188, 21.855], [-3.126, 7.593, 21.883]]}}, {"contact_face": "(10-10)", "contact_strains_percent": [-0.2, -2.8], "area_angstrom2": 80.1, "formula": "C50Ga20In21P46W60", "electron_barrier_eV": 0.74, "hole_barrier_eV": 0.99, "interface_energy_J_per_m2": 2.1, "rough_electron_barriers_at_the_semiconductors_upper_and_lower_faces_from_the_field_in_its_middle_eV": [0.55, 0.93], "k_mesh": [4, 4, 1], "largest_force_eV_per_angstrom": 0.055, "relaxation_settled": true, "thickest_mixed_layer_angstrom": 0.0, "contact_atoms": 110, "contact_atoms_over_3.6_angstrom_from_the_semiconductors": 71, "structure_from_the_learned_potential": {"lattice_angstrom": [[4.002, 8.004, 0.0], [-8.004, 4.002, 0.0], [-5.737, -1.434, 38.997]], "species": ["W", "W", "W", "W", "W", "W", "W", "W", "W", "W", "C", "C", "C", "C", "C", "C", "C", "C", "C", "C", "W", "W", "W", "W", "W", "W", "W", "W", "W", "W", "P", "P", "P", "P", "P", "P", "In", "In", "In", "In", "In", "P", "P", "P", "P", "P", "Ga", "Ga", "Ga", "Ga", "Ga", "P", "P", "P", "P", "P", "In", "In", "In", "In", "In", "P", "P", "P", "P", "P", "Ga", "Ga", "Ga", "Ga", "Ga", "P", "P", "P", "P", "P", "In", "In", "In", "In", "In", "P", "P", "P", "P", "P", "Ga", "Ga", "Ga", "Ga", "Ga", "P", "P", "P", "P", "P", "In", "In", "In", "In", "In", "P", "P", "P", "P", "P", "Ga", "Ga", "Ga", "Ga", "In", "P", "Ga", "P", "P", "P", "P", "W", "W", "W", "W", "W", "W", "W", "W", "W", "W", "C", "C", "C", "C", "C", "C", "C", "C", "C", "C", "W", "W", "W", "W", "W", "W", "W", "W", "W", "W", "C", "C", "C", "C", "C", "C", "C", "C", "C", "C", "W", "W", "W", "W", "W", "W", "W", "W", "W", "W", "C", "C", "C", "C", "C", "C", "C", "C", "C", "C", "W", "W", "W", "W", "W", "W", "W", "W", "W", "W", "C", "C", "C", "C", "C", "C", "C", "C", "C", "C"], "cartesian_positions_angstrom": [[0.587, 9.661, -15.39], [-2.22, 10.052, -15.391], [2.98, 6.452, -15.384], [0.176, 6.858, -15.361], [-0.608, 1.242, -15.345], [-2.614, 7.246, -15.338], [-5.423, 7.636, -15.332], [-3.012, 4.464, -15.327], [-5.826, 4.85, -15.329], [-0.212, 4.051, -15.321], [1.776, 8.057, -14.539], [-3.815, 8.835, -14.518], [1.384, 5.246, -14.507], [-4.625, 3.262, -14.507], [-1.802, 2.859, -14.503], [-1.005, 8.456, -14.506], [-3.44, 11.644, -14.479], [-1.408, 5.665, -14.448], [0.982, 2.436, -14.445], [-4.224, 6.047, -14.442], [-3.222, 2.996, -12.874], [-5.173, 9.112, -12.876], [-2.398, 8.753, -12.868], [-6.043, 3.275, -12.866], [0.484, 8.474, -12.856], [0.052, 5.568, -12.835], [-0.456, 2.566, -12.819], [2.993, 7.655, -12.816], [-2.824, 5.912, -12.762], [-5.622, 6.193, -12.747], [-1.588, 4.241, -11.53], [1.186, 3.913, -11.523], [-7.358, 4.789, -11.508], [-1.066, 7.289, -11.463], [-4.47, 4.442, -11.404], [-3.982, 7.629, -11.39], [-2.245, 1.536, -10.3], [2.154, 6.404, -10.206], [-2.052, 10.027, -10.139], [-6.057, 6.168, -9.603], [-1.938, 5.867, -9.464], [-0.048, 9.981, -8.463], [-3.991, 10.031, -8.416], [-0.248, 2.005, -8.383], [0.261, 5.997, -8.32], [-4.026, 6.017, -8.132], [-4.033, 3.91, -7.002], [-3.974, 8.108, -6.981], [-0.026, 0.009, -7.076], [0.008, 3.974, -7.032], [0.032, 8.026, -7.065], [-6.042, 3.989, -5.726], [2.01, 3.995, -5.708], [2.006, 8.01, -5.718], [-2.007, 4.002, -5.724], [-1.957, 8.017, -5.722], [-2.001, 10.005, -4.164], [-6.003, 6.003, -4.164], [2.001, 6.003, -4.164], [-2.001, 2.001, -4.164], [-2.001, 6.003, -4.164], [0.0, 10.005, -2.616], [-4.002, 6.003, -2.616], [-4.002, 10.005, -2.616], [0.0, 2.001, -2.616], [0.0, 6.003, -2.616], [-4.002, 4.002, -1.308], [-4.002, 8.004, -1.308], [0.0, 0.0, -1.308], [0.0, 4.002, -1.308], [0.0, 8.004, -1.308], [-6.003, 4.002, 0.0], [2.001, 4.002, 0.0], [2.001, 8.004, 0.0], [-2.001, 4.002, 0.0], [-2.001, 8.004, 0.0], [-2.001, 10.005, 1.549], [-6.003, 6.003, 1.549], [2.001, 6.003, 1.549], [-2.001, 2.001, 1.549], [-2.001, 6.003, 1.549], [0.0, 10.005, 3.098], [-4.002, 6.003, 3.098], [-4.002, 10.005, 3.098], [0.0, 2.001, 3.098], [0.0, 6.003, 3.098], [-4.002, 4.002, 4.406], [-4.002, 8.004, 4.406], [0.0, 0.0, 4.406], [0.0, 4.002, 4.406], [0.0, 8.004, 4.406], [-6.017, 3.999, 5.75], [2.011, 4.043, 5.736], [2.012, 7.895, 5.712], [-1.988, 4.072, 5.686], [-2.02, 7.99, 5.727], [-1.972, 1.993, 7.045], [-6.005, 6.048, 7.249], [-2.118, 9.973, 7.282], [-1.952, 6.026, 7.32], [2.005, 5.962, 7.409], [0.045, 9.867, 8.542], [-0.076, 2.107, 8.686], [-4.006, 5.878, 8.787], [-0.003, 5.968, 9.0], [-4.006, 10.113, 9.04], [-4.119, 3.762, 9.836], [0.292, 8.081, 10.014], [0.108, 0.247, 10.066], [-0.314, 3.901, 10.193], [-3.715, 6.614, 11.208], [-5.918, 4.018, 11.33], [-3.922, 9.511, 11.413], [-2.408, 3.767, 11.404], [2.168, 8.423, 11.704], [1.189, 3.182, 11.865], [-0.864, 8.86, 11.866], [-3.098, 2.146, 13.284], [-5.582, 5.436, 13.362], [-1.945, 10.589, 13.366], [-0.34, 1.824, 13.453], [0.46, 7.453, 13.46], [-2.75, 5.022, 13.455], [-5.176, 8.205, 13.464], [3.237, 7.015, 13.468], [-2.357, 7.835, 13.478], [0.051, 4.608, 13.503], [-4.346, 3.808, 14.208], [-7.173, 4.21, 14.25], [-1.165, 6.235, 14.263], [1.652, 5.803, 14.287], [-1.524, 3.413, 14.293], [-3.985, 6.606, 14.294], [-3.533, 9.416, 14.299], [2.023, 8.628, 14.366], [-0.739, 9.033, 14.366], [1.251, 2.996, 14.396], [-5.75, 4.012, 15.926], [-2.958, 3.613, 15.937], [-4.952, 9.618, 15.976], [0.247, 6.019, 15.979], [-0.545, 0.412, 15.976], [-2.556, 6.42, 15.98], [-2.151, 9.217, 15.99], [-0.16, 3.213, 15.994], [-5.35, 6.817, 15.997], [0.648, 8.819, 16.0], [-6.954, 5.609, 16.84], [1.445, 4.421, 16.852], [1.852, 7.214, 16.848], [-4.157, 5.209, 16.823], [-3.754, 8.02, 16.846], [-3.349, 10.822, 16.832], [-1.758, 2.016, 16.842], [-1.362, 4.817, 16.837], [-0.955, 7.613, 16.851], [-4.555, 2.423, 16.829], [-1.95, 10.622, 18.532], [-5.553, 5.411, 18.53], [-5.153, 8.22, 18.538], [-3.153, 2.216, 18.535], [-2.755, 5.013, 18.529], [-2.352, 7.819, 18.538], [3.254, 7.019, 18.537], [-0.351, 1.811, 18.537], [0.047, 4.616, 18.538], [0.45, 7.418, 18.54], [-7.157, 4.215, 19.401], [1.246, 3.013, 19.395], [1.648, 5.82, 19.401], [-4.356, 3.813, 19.396], [-3.956, 6.616, 19.392], [-3.553, 9.423, 19.399], [2.048, 8.618, 19.404], [-1.555, 3.413, 19.397], [-1.155, 6.217, 19.397], [-0.753, 9.02, 19.401], [-2.15, 9.221, 21.094], [-5.753, 4.013, 21.092], [-5.353, 6.817, 21.078], [0.649, 8.817, 21.099], [-2.954, 3.611, 21.088], [-2.552, 6.417, 21.081], [-4.95, 9.625, 21.09], [-0.55, 0.414, 21.098], [-0.152, 3.212, 21.084], [0.25, 6.02, 21.087], [-3.351, 10.824, 21.969], [-6.959, 5.614, 21.955], [1.448, 4.418, 21.932], [-4.558, 2.41, 21.967], [-4.158, 5.216, 21.939], [-3.75, 8.021, 21.94], [1.849, 7.224, 21.967], [-1.757, 2.007, 21.962], [-1.356, 4.815, 21.934], [-0.952, 7.619, 21.962]]}, "structure_relaxed_in_r2scan": {"lattice_angstrom": [[4.002, 8.004, 0.0], [-8.004, 4.002, 0.0], [-6.019, -1.381, 38.954]], "species": ["W", "W", "W", "W", "W", "W", "W", "W", "W", "W", "C", "C", "C", "C", "C", "C", "C", "C", "C", "C", "W", "W", "W", "W", "W", "W", "W", "W", "W", "W", "P", "P", "P", "P", "P", "P", "In", "In", "In", "In", "In", "P", "P", "P", "P", "P", "Ga", "Ga", "Ga", "Ga", "Ga", "P", "P", "P", "P", "P", "In", "In", "In", "In", "In", "P", "P", "P", "P", "P", "Ga", "Ga", "Ga", "Ga", "Ga", "P", "P", "P", "P", "P", "In", "In", "In", "In", "In", "P", "P", "P", "P", "P", "Ga", "Ga", "Ga", "Ga", "Ga", "P", "P", "P", "P", "P", "In", "In", "In", "In", "In", "P", "P", "P", "P", "P", "Ga", "Ga", "Ga", "Ga", "In", "P", "Ga", "P", "P", "P", "P", "W", "W", "W", "W", "W", "W", "W", "W", "W", "W", "C", "C", "C", "C", "C", "C", "C", "C", "C", "C", "W", "W", "W", "W", "W", "W", "W", "W", "W", "W", "C", "C", "C", "C", "C", "C", "C", "C", "C", "C", "W", "W", "W", "W", "W", "W", "W", "W", "W", "W", "C", "C", "C", "C", "C", "C", "C", "C", "C", "C", "W", "W", "W", "W", "W", "W", "W", "W", "W", "W", "C", "C", "C", "C", "C", "C", "C", "C", "C", "C"], "cartesian_positions_angstrom": [[0.64, 9.658, -15.374], [-2.167, 10.049, -15.362], [3.032, 6.443, -15.366], [0.232, 6.848, -15.354], [-0.562, 1.245, -15.346], [-2.561, 7.244, -15.318], [-5.366, 7.629, -15.312], [-2.967, 4.465, -15.316], [-5.775, 4.848, -15.312], [-0.162, 4.047, -15.317], [1.835, 8.05, -14.508], [-3.746, 8.834, -14.474], [1.439, 5.247, -14.488], [-4.588, 3.256, -14.476], [-1.764, 2.85, -14.491], [-0.942, 8.457, -14.464], [-3.394, 11.642, -14.454], [-1.357, 5.659, -14.416], [1.03, 2.435, -14.414], [-4.167, 6.044, -14.376], [-3.194, 2.988, -12.874], [-5.125, 9.115, -12.862], [-2.302, 8.793, -12.827], [-6.036, 3.268, -12.825], [0.576, 8.509, -12.827], [0.11, 5.574, -12.829], [-0.437, 2.546, -12.825], [3.052, 7.607, -12.797], [-2.753, 5.9, -12.709], [-5.588, 6.201, -12.705], [-1.538, 4.197, -11.525], [1.21, 3.924, -11.526], [-7.36, 4.828, -11.495], [-0.962, 7.273, -11.455], [-4.432, 4.447, -11.412], [-3.909, 7.62, -11.41], [-2.191, 1.591, -10.257], [2.156, 6.359, -10.181], [-2.033, 10.034, -10.119], [-6.011, 6.188, -9.625], [-1.993, 5.84, -9.534], [-0.038, 9.983, -8.441], [-3.978, 10.024, -8.4], [-0.214, 2.006, -8.387], [0.218, 5.992, -8.348], [-4.023, 6.007, -8.111], [-4.03, 3.903, -6.988], [-3.982, 8.097, -6.971], [-0.02, 0.008, -7.072], [0.001, 3.984, -7.036], [0.016, 8.014, -7.071], [-6.041, 3.992, -5.715], [1.998, 3.998, -5.706], [1.999, 8.008, -5.722], [-2.004, 4.004, -5.715], [-1.965, 8.013, -5.712], [-2.001, 10.005, -4.164], [-6.003, 6.003, -4.164], [2.001, 6.003, -4.164], [-2.001, 2.001, -4.164], [-2.001, 6.003, -4.164], [0.0, 10.005, -2.616], [-4.002, 6.003, -2.616], [-4.002, 10.005, -2.616], [0.0, 2.001, -2.616], [0.0, 6.003, -2.616], [-4.002, 4.002, -1.308], [-4.002, 8.004, -1.308], [0.0, 0.0, -1.308], [0.0, 4.002, -1.308], [0.0, 8.004, -1.308], [-6.003, 4.002, 0.0], [2.001, 4.002, 0.0], [2.001, 8.004, 0.0], [-2.001, 4.002, 0.0], [-2.001, 8.004, 0.0], [-2.001, 10.005, 1.549], [-6.003, 6.003, 1.549], [2.001, 6.003, 1.549], [-2.001, 2.001, 1.549], [-2.001, 6.003, 1.549], [0.0, 10.005, 3.098], [-4.002, 6.003, 3.098], [-4.002, 10.005, 3.098], [0.0, 2.001, 3.098], [0.0, 6.003, 3.098], [-4.002, 4.002, 4.406], [-4.002, 8.004, 4.406], [0.0, 0.0, 4.406], [0.0, 4.002, 4.406], [0.0, 8.004, 4.406], [-6.012, 3.98, 5.749], [2.014, 4.051, 5.728], [2.007, 7.895, 5.702], [-1.996, 4.089, 5.68], [-2.014, 7.997, 5.724], [-2.0, 1.997, 7.02], [-5.977, 6.043, 7.231], [-2.076, 9.958, 7.319], [-1.967, 6.041, 7.333], [2.023, 5.967, 7.421], [0.083, 9.895, 8.604], [-0.077, 2.114, 8.606], [-4.014, 5.903, 8.825], [-0.008, 6.015, 8.978], [-3.981, 10.048, 9.041], [-4.083, 3.803, 9.905], [0.322, 8.104, 10.092], [0.098, 0.222, 9.94], [-0.32, 3.922, 10.083], [-3.867, 6.617, 11.258], [-5.976, 4.068, 11.291], [-4.087, 9.628, 11.466], [-2.318, 3.798, 11.528], [2.319, 8.31, 11.544], [0.997, 3.187, 11.882], [-0.965, 8.927, 11.878], [-3.372, 2.275, 13.426], [-5.785, 5.485, 13.384], [-2.18, 10.646, 13.368], [-0.594, 1.857, 13.429], [0.239, 7.48, 13.475], [-2.992, 5.086, 13.496], [-5.394, 8.256, 13.457], [3.031, 7.051, 13.498], [-2.569, 7.889, 13.467], [-0.195, 4.657, 13.48], [-4.57, 3.855, 14.248], [-7.397, 4.273, 14.249], [-1.379, 6.302, 14.271], [1.425, 5.833, 14.273], [-1.77, 3.459, 14.325], [-4.209, 6.681, 14.299], [-3.756, 9.456, 14.305], [1.807, 8.681, 14.33], [-0.97, 9.087, 14.357], [1.008, 3.048, 14.357], [-5.984, 4.066, 15.953], [-3.185, 3.663, 15.986], [-5.181, 9.671, 15.994], [0.02, 6.069, 15.986], [-0.778, 0.468, 15.988], [-2.783, 6.468, 15.993], [-2.379, 9.275, 16.006], [-0.384, 3.267, 15.996], [-5.585, 6.863, 16.004], [0.422, 8.869, 15.997], [-7.182, 5.666, 16.846], [1.22, 4.469, 16.853], [1.624, 7.265, 16.851], [-4.386, 5.266, 16.844], [-3.982, 8.069, 16.854], [-3.578, 10.872, 16.846], [-1.982, 2.065, 16.853], [-1.584, 4.871, 16.851], [-1.182, 7.667, 16.853], [-4.786, 2.467, 16.848], [-2.181, 10.672, 18.535], [-5.784, 5.463, 18.531], [-5.383, 8.27, 18.535], [-3.383, 2.266, 18.537], [-2.983, 5.066, 18.534], [-2.581, 7.871, 18.535], [3.022, 7.07, 18.538], [-0.581, 1.863, 18.536], [-0.182, 4.668, 18.535], [0.221, 7.468, 18.537], [-7.385, 4.266, 19.395], [1.018, 3.065, 19.389], [1.421, 5.871, 19.394], [-4.584, 3.865, 19.393], [-4.182, 6.667, 19.386], [-3.782, 9.472, 19.395], [1.821, 8.669, 19.4], [-1.783, 3.464, 19.395], [-1.38, 6.268, 19.39], [-0.979, 9.07, 19.397], [-2.38, 9.271, 21.08], [-5.985, 4.064, 21.079], [-5.584, 6.868, 21.062], [0.42, 8.867, 21.088], [-3.184, 3.658, 21.078], [-2.781, 6.467, 21.063], [-5.181, 9.677, 21.075], [-0.781, 0.466, 21.087], [-0.384, 3.262, 21.073], [0.021, 6.072, 21.074], [-3.582, 10.876, 21.954], [-7.185, 5.668, 21.938], [1.22, 4.468, 21.919], [-4.781, 2.46, 21.954], [-4.386, 5.265, 21.923], [-3.978, 8.07, 21.922], [1.619, 7.274, 21.958], [-1.981, 2.059, 21.959], [-1.583, 4.865, 21.922], [-1.18, 7.667, 21.942]]}}], "notes_on_the_results": {"notes": ["in cells 1, 2 and 3 the two interfaces together are rich in the semiconductor's anions, as the search could choose among a face's endings and add atoms; a real contact with fewer to draw on could have another barrier", "the search could add or remove atoms at the chemical potentials given, as if from a reservoir, and the interface energy includes what that gained; had the two crystals been their only source, with pure elements left over or the alloy's proportions shifted, the same cells would give 2.54 J/m², or less if those elements reacted in turn", "along (001) this ordered alloy is a stack of pure planes, and the search tried only three of each face's four endings, so which parent compound's layer meets the contact, and a surplus of up to a plane, may come from that limit or from only a slight preference"]}, "run_times": ["structure search with the learned potential PET-MAD, 4 runs (138 to 198 atoms): 485 to 937 s each on 16 vCPUs (AMD EPYC, Intel Xeon).", "r²SCAN relaxation in our DFT code, 3 runs (156 to 198 atoms): 288 to 948 s each on 16 vCPUs (AMD EPYC, Intel Xeon).", "r²SCAN single point in our DFT code (156 atoms): 861 s on 16 vCPUs (AMD EPYC).", "r²SCAN single point in our DFT code, 2 runs (197 to 198 atoms): 162 to 237 s each on 60 vCPUs (AMD EPYC, Intel Xeon)."]}